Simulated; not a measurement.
{"formula": "Sn3GeTe4", "space_group": "R3m", "property": "band gap", "method": {"name": "HSE06, without phonons or spin–orbit coupling, but for the values that name the coupling", "program": "dft"}, "notes": ["The change that spin–orbit coupling makes to the gap is from HSE06 made self-consistent with it.", "The gap with the coupling is the one to compare with measurement.", "In our tests on 16 gaps under 4 eV, HSE06 with the coupling was 0.2 eV narrower than measured on average, and it can be 1 eV narrower in an ionic crystal.", "Coordinates of k are in the reciprocal axes of the conventional cell.", "The remaining notes are on the crystal's structure and ground state.", "The ground state's two gaps alone don't show whether spin–orbit coupling has inverted the bands."], "caution": "Some of these results are doubtful; see the notes after them.", "values": {"band_gap_eV": 0.33, "gap_type": "direct", "valence_top_at": "zone-boundary point k = (0, 0, 1.5)", "conduction_bottom_at": "zone-boundary point k = (0, 0, 1.5)", "least_direct_gap_eV": 0.33, "band_gap_with_spin_orbit_eV": 0.18, "least_direct_gap_with_spin_orbit_eV": 0.18}, "structure": {"cell": {"a": 8.819, "c": 11.111}, "sites": [["Sn", "9b", 0.1669, 0.8331, 0], ["Ge", "3a", 0, 0, 0.6442], ["Te", "3a", 0, 0, 0.1822], ["Te", "9b", 0.1613, 0.8387, 0.518]], "relaxed_in": "r²SCAN+rVV10", "starting_structure": "an ordered model of a disordered alloy, made by putting other elements into a structure from the Materials Project or the Crystallography Open Database and relaxing it with the learned potential PET-OMat"}, "ground_state": {"method": "r²SCAN+rVV10", "program": "dft", "energy_above_hull_meV_per_atom": 19, "band_gap_eV": 0.24, "band_gap_with_spin_orbit_eV": 0.08, "magnetic_order": "none"}, "notes_on_the_results": {"notes": ["In so narrow a gap the coupling may have inverted the bands, which this calculation doesn't check."], "on_the_method": {"known_error": "In our tests on 27 semiconductors to which it gave under 1 eV, HSE06 missed the measured gap by 0.2 eV on average."}}, "run_times": {"this_property": ["HSE06 single point with band energies, 3 runs (8 atoms, 54 k-points): from 27 s (bands at 3 k-points) to 33 s (bands at 2 k-points) on 16 vCPUs (AMD EPYC), summing to 87 s.", "HSE06+SOC single point with band energies, 4 runs (8 atoms, 54 k-points): from 2.4 min (bands at 1 k-point) to 4.7 min (bands at 15 k-points) on 32 vCPUs (AMD EPYC), summing to 15 min.", "Together these used 8.5 vCPU-hours."]}}